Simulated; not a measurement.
{"title": "Hydrogen abstraction by a radical, on α-cristobalite SiO₂(101) with 4.9 single silanols per nm²: first Ta(NMe₂)₅ binds at O–H and loses NMe₂ as HNMe₂; and in this step the radical O takes a hydrogen from the grafted group's NMe₂", "sort": "hydrogen abstraction by a radical", "process": "Steps of this sort occur in a plasma's half-cycle of atomic layer deposition. These molecules and this surface are one of many combinations that were calculated for comparison, and need not be a working process.", "equation": "O–Ta(NMe₂)₄* + O → O–Ta(NMe₂)₃(NMeCH₂)* + OH", "notation": "A star marks what is bound to the surface. The atoms before a grafted atom count the surface's hydrogens that its ligands have taken, and it may be bonded to more. NMe₂ is dimethylamido.", "surface": "α-cristobalite SiO₂(101) with 4.9 single silanols per nm², carrying the product of O–H* + Ta(NMe₂)₅ → O–Ta(NMe₂)₄* + HNMe₂. Its Ta atom is bonded to one O of the face's own", "molecules": ["Ta(NMe₂)₅, pentakis(dimethylamido)tantalum (PDMAT)", "O, oxygen atom"], "series": [{"series": "on α-cristobalite SiO₂(101) with 4.9 single silanols per nm²: first TaL₅ binds at O–H and loses L as HL; and in this step the radical O takes a hydrogen from the grafted group's L", "what_changes": "the ligand L", "here": "NMe₂"}, {"series": "on α-cristobalite SiO₂(101) with 4.9 single silanols per nm²: first a precursor of Ta binds at O–H and loses NMe₂ as HNMe₂; and in this step the radical O takes a hydrogen from the grafted group's NMe₂", "what_changes": "the rest of the precursor", "here": "Ta(NMe₂)₅"}, {"series": "on α-cristobalite SiO₂(101) with 4.9 single silanols per nm²: first Ta(NMe₂)₅ binds at O–H and loses NMe₂ as HNMe₂; and in this step the radical R takes a hydrogen from the grafted group's NMe₂", "what_changes": "the radical R", "here": "O"}], "method": {"slab": "The slab was cut from the bulk crystal, with two sheets of tetrahedra. Its lowest layers are held at the bulk's places, and their cut bonds are capped with H. Its top was annealed with the learned potential PET-MAD-S 1.6, and r²SCAN+rVV10 then chose among several forms. The cell has r²SCAN+rVV10's own lattice constants. For this record DFT relaxed all but the 40 held atoms of the slab's 148 (TaSi₃₂C₈H₃₉N₄O₆₄), in a periodic cell of 12.86 by 12.86 Å at 99° (1.63 nm²) that is 27.5 Å high.", "dft": "Plane-wave PAW DFT in our DFT code, with a cutoff of 540 eV (around which the plane waves fade out), the Γ point alone, Gaussian smearing of 0.01 eV and a dipole correction. Each gas is one molecule in a box, at the same cutoff. Structures were converged on r²SCAN+rVV10's own forces, to 0.03 eV/Å unless a doubt says otherwise, by our optimiser, in which a learned potential only chooses the next point. Each energy is then a single point with a search for lower electronic states, magnetic ones included. The values in HSE06-D3(BJ), rev-vdW-DF2, RPBE and ωB97M-V are such single points on r²SCAN+rVV10's structures, and not those methods' own minima or saddles. RPBE has no dispersion term, so can put a state that dispersion binds, as it does a large adsorbed molecule, far too high.", "search": "The radical was set down by rule at the 2 most open sites, and the path was sought in DFT from there. A wider search, with a learned potential, gave no path that DFT followed without other bonds changing. Another path, or another reaction altogether, may exist.", "zero_point_terms": "They are harmonic, from the vibrations of 9 atoms at and around the reacting bonds, with all the others held. Each is for r²SCAN+rVV10's own states, and needn't suit a method whose value is between others.", "warnings": "The optimiser's points go through the program's interface for dynamics, which can warn of a trajectory's energy whenever the search jumps to an unrelated structure. A real change of electronic state at a given structure shows against its single point, and is then listed as a doubt."}, "known_errors": ["This sort of step hasn't been checked against measurements. Where 17 of our saddles' energies from the gas were set against experiments, mostly for small molecules on silicon and metals, r²SCAN+rVV10 was off by 0.38 eV on average (70% of their mean size), and too low in 16. On the same structures the error was 0.30 eV (55%) in rev-vdW-DF2, 0.28 eV (51%) in RPBE.", "On our structures, mostly of non-metals, VASP's single points repeated 133 of r²SCAN+rVV10's barriers to 0.008 eV on average (1% of their mean size), and 159 reaction energies to 0.012 eV (1%). A finer k-mesh moved such values by under 0.01 eV on average (under 1%), and by 0.17 eV at most.", "Energies are electronic ones, extrapolated to no smearing, with no zero-point, thermal or entropy terms and no spin–orbit coupling. They hold for this slab and coverage, and the slab's size wasn't varied for this case."], "doubts": ["Some of these results are doubtful; see the notes after them."], "reacting_bonds": {"where_the_product's_search_began": "from a CH₃ bonded to one N", "bonds_to_form": ["O149–H125"], "bonds_to_break": ["C122–H125"]}, "outcome": "No path for this step was found, so the barrier is unknown. One search ended thus: “What was to leave only moved into another bond.” The surface after the step is the product that the potential put first, relaxed by DFT. The lowest product found is another.", "values": [{"quantity": "barrier", "definition": "No path was found.", "eV": null}, {"quantity": "reaction energy, with further reactions", "definition": "The energy of the products apart less that of the reactants apart. It's negative where the step releases energy. It isn't that of the equation as written, since other bonds have changed too (in the surface after the step, H102–N114 formed).", "eV": {"r²SCAN+rVV10": -1.03, "HSE06-D3(BJ)": -0.87, "rev-vdW-DF2": -1.14, "RPBE": -1.02, "ωB97M-V": -0.75}, "agreement": "The slab's 4 methods with dispersion agree on the sign, and span 0.39 eV, or 38% of r²SCAN+rVV10's value. RPBE, without dispersion, has the same sign as r²SCAN+rVV10.", "zero_point_term_to_add_eV": {"r²SCAN+rVV10": -0.07}}, {"quantity": "reaction energy to the lowest product found", "definition": "The same equation's energy, to the lowest product of a separate search over sites and conformers, which a learned potential proposed and DFT relaxed. No path to that product was calculated. This case's series take this value. Its route or site, before it relaxed: from a CH₃ bonded to one N. In it C122 is bonded to H127, H126 and N123.", "eV": {"r²SCAN+rVV10": -0.73, "HSE06-D3(BJ)": -0.58, "rev-vdW-DF2": -0.83, "RPBE": -0.78, "ωB97M-V": -0.46}, "agreement": "The slab's 4 methods with dispersion agree on the sign, and span 0.37 eV, or 51% of r²SCAN+rVV10's value. RPBE, without dispersion, has the same sign as r²SCAN+rVV10."}], "states": {"about": "All of these are r²SCAN+rVV10's, unless a key names another method. An atom's number is its place in the cell, and a bonded neighbour is any atom within about 1.3 times the sum of the covalent radii, which at a saddle can be a mere contact. Stiff vibrations are the harmonic ones above 1300 cm⁻¹, of the atoms around the reacting bonds alone. Atoms' moments are Hirshfeld's. A slab's gap and edges are those of the whole thin slab at its k-points, surface states and underside included, so they aren't the material's own. Where a molecule has no bound empty level, its LUMO is a state of its box. The dipole is the whole cell's, and is positive where its positive end is on top.", "in_order": [{"state": "the surface before the step", "is": "a minimum", "lengths_Å": {"C122–H125": 1.09}, "stiff_vibrations_per_cm": [1437, 1486, 1495, 2893, 2960, 2999, 3135], "bonded_neighbours_Å": {"C122": "H125 1.09, H126 1.10, H127 1.10, N123 1.46", "H125": "C122 1.09"}, "bader_charges_e": {"C122": 0.39, "H125": 0.01}, "gap_eV": {"r²SCAN+rVV10": 3.82, "HSE06-D3(BJ)": 4.75}, "band_edges_from_the_vacuum_eV": {"r²SCAN+rVV10": {"highest_filled": -5.05, "lowest_empty": -1.23}, "HSE06-D3(BJ)": {"highest_filled": -5.66, "lowest_empty": -0.91}}, "dipole_e_Å": 0.6}, {"state": "the arriving gas", "is": "an atom of O", "bonded_neighbours_Å": {"O149": "none"}, "bader_charges_e": {"O149": 0.0}, "moments_muB": {"molecule": 2.0, "O149": 2.0}}, {"state": "the surface after the step", "is": "a minimum", "stiff_vibrations_per_cm": [1499, 1524, 2808, 3125, 3247], "bonded_neighbours_Å": {"C122": "H127 1.08, H126 1.08, N123 1.34"}, "bader_charges_e": {"C122": 0.48}, "moments_muB": {"cell": 1.0, "C122": 0.45, "Ta112": 0.29}, "gap_eV": {"r²SCAN+rVV10": 1.42, "HSE06-D3(BJ)": 2.06}, "band_edges_from_the_vacuum_eV": {"r²SCAN+rVV10": {"highest_filled": -3.01, "lowest_empty": -1.59}, "HSE06-D3(BJ)": {"highest_filled": -3.35, "lowest_empty": -1.3}}, "dipole_e_Å": 1.23, "other_bonds_since_the_reactants": "H102–N114 formed, and O98–H102 parted"}, {"state": "the leaving gas", "is": "a molecule of HO", "lengths_Å": {"O149–H125": 0.97}, "stiff_vibrations_per_cm": [3716], "bonded_neighbours_Å": {"H125": "O149 0.97", "O149": "H125 0.97"}, "bader_charges_e": {"H125": 0.56, "O149": -0.56}, "moments_muB": {"molecule": 1.0, "O149": 0.96}, "homo_lumo_gap_eV": {"r²SCAN+rVV10": 2.34, "HSE06-D3(BJ)": 4.1}}]}, "structures": {"about": "Positions in Å of the reacting groups and the atoms that hold them, with the vacuum along +z. The slab is periodic in its plane, so two bonded atoms may be printed a cell apart. The minima and saddles are r²SCAN+rVV10's.", "the surface before the step": "C122 6.98 11.44 17.87; N123 6.21 11.25 16.65; H125 6.51 12.18 18.52; H126 7.99 11.78 17.63; H127 7.08 10.50 18.43", "the surface after the step": "C122 7.29 14.18 15.83; N123 6.84 12.92 15.79; H126 8.32 14.40 15.56; H127 6.61 14.97 16.09"}, "notes_on_the_results": {"doubts": ["By the surface after the step, H102–N114 formed, and O98–H102 parted too. The equation doesn't show that, and the energies include it."]}, "run_times": ["search for the lowest product with the learned potential PET-MAD and D3(BJ), 2 runs (149 to 158 atoms): 623 to 850 s each on 16 vCPUs (AMD EPYC).", "first guesses at the step's saddles with the learned potential PET-MAD and D3(BJ) (158 atoms): 582 s on 16 vCPUs (Intel Xeon).", "relaxations with a learned potential, and not DFT (148 atoms): 64 s on one shared H100.", "checks of the proposed structures with the learned potential PET-MAD and D3(BJ) (158 atoms): 68 s on 8 vCPUs (AMD EPYC).", "r²SCAN+rVV10 relaxation in our DFT code, with the learned potential PET-MAD choosing the steps, 10 runs (112 to 148 atoms): 40 to 730 s each on 16 vCPUs (AMD EPYC, Intel Xeon).", "r²SCAN+rVV10 single point in our DFT code, with a search for lower electronic states, 10 runs (112 to 148 atoms): 43 to 131 s each on 16 vCPUs (AMD EPYC).", "r²SCAN+rVV10 relaxation of a molecule in our DFT code, with the learned potential PET-MAD choosing the steps (46 atoms): 52 s on 16 vCPUs (AMD EPYC).", "r²SCAN+rVV10 single point of a molecule in our DFT code, with a search for lower electronic states (46 atoms): 48 s on 16 vCPUs (AMD EPYC).", "r²SCAN+rVV10 relaxation of a molecule in our DFT code, with the learned potential PET-MAD choosing the steps, 2 runs (1 to 2 atoms): 26 to 137 s each on 8 vCPUs (AMD EPYC).", "r²SCAN+rVV10 single point of a molecule in our DFT code, with a search for lower electronic states, 2 runs (1 to 2 atoms): 22 to 25 s each on 8 vCPUs (AMD EPYC).", "r²SCAN+rVV10 search for saddles and their ends in our DFT code, with the learned potential PET-MAD choosing the steps (149 atoms): 15,448 s on 16 vCPUs (Intel Xeon).", "rev-vdW-DF2 single point in our DFT code, with a search for lower electronic states, 3 runs (147 to 148 atoms): 72 to 224 s each on 16 vCPUs (AMD EPYC, Intel Xeon).", "RPBE single point in our DFT code, with a search for lower electronic states, 3 runs (147 to 148 atoms): 69 to 85 s each on 16 vCPUs (AMD EPYC).", "HSE06-D3(BJ) single point in our DFT code, with a search for lower electronic states, 2 runs (147 atoms): 16 to 19 s each on one H100.", "ωB97M-V single point in our DFT code, with a search for lower electronic states, 2 runs (147 atoms): 40 to 46 s each on one H100.", "rev-vdW-DF2 single point of a molecule in our DFT code, with a search for lower electronic states, 2 runs (1 to 2 atoms): 16 to 21 s each on 8 vCPUs (AMD EPYC).", "RPBE single point of a molecule in our DFT code, with a search for lower electronic states, 2 runs (1 to 2 atoms): 10 s each on 8 vCPUs (AMD EPYC, AMD EPYC 9755).", "HSE06-D3(BJ) single point of a molecule in our DFT code, with a search for lower electronic states, 2 runs (1 to 2 atoms): 10 to 13 s each on 8 vCPUs (AMD EPYC).", "ωB97M-V single point of a molecule in our DFT code, with a search for lower electronic states, 2 runs (1 to 2 atoms): 20 to 67 s each on 8 vCPUs (AMD EPYC, AMD EPYC 9755).", "HSE06-D3(BJ) single point in our DFT code, with a search for lower electronic states (148 atoms): 17 s on one H200.", "ωB97M-V single point in our DFT code, with a search for lower electronic states (148 atoms): 32 s on one H200.", "r²SCAN+rVV10 force constants by finite differences in our DFT code, 2 runs (147 to 148 atoms): 563 to 731 s each on 16 vCPUs (AMD EPYC).", "r²SCAN+rVV10 force constants by finite differences in our DFT code, 2 runs (1 to 2 atoms): 32 to 69 s each on 8 vCPUs (AMD EPYC).", "search for the step's paths with the learned potential PET-MAD and D3(BJ) (149 atoms): 3,113 s on 16 vCPUs (AMD EPYC)."]}